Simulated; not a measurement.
{"formula": "SrHfO3", "space_group": "Cmcm", "property": "band gap", "method": {"name": "HSE06, without phonons or spin–orbit coupling, but for the values that name the coupling", "program": "dft"}, "notes": ["HSE06's band edges were sought on its k-mesh, at points where the ground state's bands lie at or near their edges, and where its own levels pointed to a narrower gap. So a place that symmetry doesn't fix is usually taken from those bands, and is only rough.", "The change that spin–orbit coupling makes to the gap is from HSE06 made self-consistent with it.", "Coordinates of k are in the reciprocal axes of the conventional cell."], "structure": {"cell": {"a": 8.131, "b": 8.225, "c": 8.182}, "sites": [["Sr", "4c", 0, 0.0065, 0.25], ["Sr", "4c", 0, 0.5101, 0.25], ["Hf", "8d", 0.25, 0.25, 0], ["O", "8e", 0.2143, 0, 0], ["O", "8f", 0, 0.2833, 0.0434], ["O", "8g", 0.2053, 0.746, 0.25]], "relaxed_in": "r²SCAN", "starting_structure": "a calculated one from the Materials Project"}, "values": {"band_gap_eV": 5.61, "gap_type": "indirect, but nearly direct", "valence_top_at": "near k = (0.33, 0, 0)", "conduction_bottom_at": "Γ", "least_direct_gap_eV": 5.62, "least_direct_gap_at": "Γ", "band_gap_with_spin_orbit_eV": 5.58, "least_direct_gap_with_spin_orbit_eV": 5.59}, "measured": ["Measured on SrHfO3 (cubic perovskite, Pm-3m): band gap 6.1 eV.", "Measured on SrHfO3 (Pnma): band gap 6.1 eV (film, spectroscopic ellipsometry)."], "ground_state": {"method": "r²SCAN", "program": "dft", "energy_above_hull_meV_per_atom": 0, "band_gap_eV": 4.58, "band_gap_with_spin_orbit_eV": 4.54, "magnetic_order": "none"}, "notes_on_the_results": {"notes": ["At their nearest, the two edges' k-points lie 0.26 Å⁻¹ apart."], "on_the_method": {"known_error": "In our tests on crystals other than halides to which it gave 4 to 6 eV, HSE06 missed 14 measured band gaps by 0.4 eV on average, nearly always too narrow, and 28 edges of absorption by as much, either way."}}, "run_times": {"this_property": ["HSE06 single point with band energies, 2 runs (20 atoms): 54 s (32 k-points, bands at 1 k-point) and 64 s (16 k-points, bands at 2 k-points) on 16 vCPUs (AMD EPYC).", "HSE06+SOC single point with band energies (20 atoms, 16 k-points, bands at 2 k-points): 5.0 min on 32 vCPUs (AMD EPYC).", "Together these used 3.2 vCPU-hours."]}}